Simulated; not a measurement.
{"property": "capture of carriers at a defect's level", "host": "α-quartz SiO₂", "formula": "SiO2", "space_group": "P3_221", "defect": "C on a site of O", "symbol": "C_O", "level": "(-1/-2)", "series": ["Capture at the levels of C_O in α-quartz SiO₂", "Capture at the (-1/-2) level of C_O in α-quartz SiO₂, alone and with a neighbouring defect", "Capture at the (-1/-2) level of defects on a site of O in α-quartz SiO₂", "Capture at the (-1/-2) level of C on an anion's site, in several hosts"], "method": "Every value is calculated by DFT, and not measured, in our plane-wave PAW DFT code. Each is under its method's name: the screened hybrid HSE06; DD-r²SCAN, which is r²SCAN with a share of 1/ε∞ = 0.417 of unscreened exact exchange; the middle-range hybrid HISS; or plain r²SCAN, whose gap is too narrow. The cell has 144 sites, on r²SCAN's lattice, with one mean-value k-point and smooth cutoffs centred on 510 eV (HSE06 and HISS) and 540 eV (DD-r²SCAN and r²SCAN). Each charge's start came from a search of many sites, shapes and spins in r²SCAN and HSE06, on an earlier build. HSE06 relaxed those starts. To find two states that a downhill path joins, one charge's structure is then given the other charge and relaxed. Each method relaxed both states at those spins, and followed each along the line through the minima, with closed shells kept unpolarised. Lower electronic states were searched for at both minima's structures, and not at the other points. The points take a looser SCF tolerance than the default, which moved a test's energy by under 0.2 meV. Where the carrier leaves its orbital on the defect, the difference of the two curves is extended as a straight line. Levels have Kumagai and Oba's correction (Phys. Rev. B 89, 195205), and count from that method's own band edges. The ions beyond the cell are added, as a second vibration that a point charge displaces, to the relaxation energies, Huang–Rhys factors, light, barriers and cross-sections. Cross-sections follow Alkauskas, Yan and Van de Walle (Phys. Rev. B 90, 075202), on each method's anharmonic curves. All take HSE06's electron–phonon coupling with the bands within 26 meV of the edge, uncorrected for the cell's charge, and a point charge's Sommerfeld factor at HSE06's harmonic mean mass. That analysis is by our own code. There is no spin–orbit coupling, dispersion term, vibrational entropy or narrowing of the gap by vibrations.", "lab_check": {"result": "This kind missed most of the marks that were set before it was compared with measurements. Only its levels passed. The figures are HSE06's, mostly for Si, Ge and GaN, and no gate oxide or silicon nitride was checked.", "levels": "Passed in HSE06 and DD-r²SCAN, and missed in the other two. 55 of 57 were found, and missed by 0.13 eV on average (10% of the gap), and by up to 0.67. DD-r²SCAN's missed by 0.13, HISS's by 0.18 and r²SCAN's by 0.28. Differences within a host missed by 0.14 eV, which is 90% of their mean size, though those over 0.2 eV had the right sign in 93% of pairs. The only three in oxides (Ga₂O₃ and ZnO) were all about 0.4 eV too shallow (34 to 71% of their depth). HSE06's gaps of GaN and AlN are 8% too narrow, and the other hybrids' 5 to 16% too wide. Oxides' gaps may be further off.", "relaxation_energies": "Missed. 20 were too large by 0.17 eV on average (53% of the measured mean), as an offset and not a factor, and the other hybrids' were larger still. In GaN about 0.07 eV of that comes from how the measured ones are defined. Changes within a host were good to 28%, and those over 0.1 eV had the right sign in 96% of pairs. Ten phonon energies were 37% too low, largely as they leave out the ions beyond the cell.", "light": "Missed. All 16 energies were too low, by 0.45 eV on average (17%; DD-r²SCAN's missed by 12% and HISS's by 11%) and by up to 1.3 in ZnO, though changes over 0.2 eV within a host all had the right sign. Ten widths in GaN were within 11% on average, but their order was unreliable.", "cross_sections": "Missed badly. 30 of 44 got a value. The 16 that release under three times their relaxation energy were off by a median factor of 10, and by up to 10⁵. The other 14 were off by a median factor of about 6,000, and by up to 10¹⁰ or more, nearly all too low, as were all 7 at attractive centres.", "barriers": "Missed. The cross-sections' own had a value for only 11, which missed by 0.02 eV on average, or as much as their size. Of the 16 classical barriers on the curves, 8 were under 0.1 eV, and the rest were 0.12 to 2.3 eV. So a high barrier or a small cross-section here doesn't show that the real capture is slow."}, "known_error": "A random sample, of 69 levels of 25 defects, was repeated in HSE06 in a cell about twice as large, at one k-point. In gaps over 2 eV the levels moved by 0.3% of the gap on average, the relaxation energies by 1.5% of their mean and the barriers by 5% of theirs. In narrower gaps those were 1.3%, 7% and 27%, the last mostly in a few cases. Cross-sections typically moved under twofold, but at worst by over 10⁵ (in Ge). By the later, fuller set of those repeats, about one in nine distances between the minima, and one in seven Huang–Rhys factors, moved by 10% or more. Searching 26 crossings in all coordinates changed their barriers by about 20% of their mean, and lowered 5 by over 0.1 eV. In a small cell, VASP's HSE06 repeated 172 sums of the two relaxation energies to 0.3% of their mean in the wider gaps, and to 0.5% in the narrower. In one more it ended in another electronic state, and was 55% higher. A barrier that rests on an extended curve is rough. Searching 61 defects again, with three times the random moves, found a lower state at 7 of their 183 stable charges (4%).", "definitions": "Q is the mass-weighted distance along the straight line from the higher charge's minimum (x = 0) to the lower's (x = 1). A charge's relaxation energy is its energy at the other's structure above its own minimum. Its phonon energy is from the cell's curvature along Q about that minimum, and its Huang–Rhys factor counts the phonons in its relaxation. A barrier on the curves is the least classical energy at which the two states meet, with the carrier at its band's edge. Tunnelling or a crossing off the line can make a real activation energy far lower, and a repulsive centre's field adds to it. Marcus's is (released − λ)²/4λ, for the mean relaxation energy λ, where the two are within twofold. A capture is inverted if it releases more than the final charge's relaxation energy. Light's energies are vertical ones, between the level and that band's edge. They're given where they lie in the gap and both charges keep the carrier on the defect, and don't show that it glows. A width is at half height, for a Gaussian. It takes one vibration along the line for all those in the cell, and so is narrower than they would give wherever soft and stiff ones both take part. A cross-section is for direct capture by many phonons alone, into one final structure, and is the coefficient over √(3kT/m), with the density-of-states mass. It leaves out capture through excited or hydrogen-like states, other vibrations, Auger capture and light, so a real one can be far larger. The carrier is taken to be in its band, though many oxides trap holes by themselves. A host's atom between the sites, with an empty site beside it, has sometimes just swung aside by about 1 Å, with its bonds whole. A small v is a vacancy.", "notes_with_values_in_HSE06_unless_they_name_another_method": ["Some of these results are doubtful; see the notes after them."], "band_gap_eV": {"HSE06": 7.82, "DD-r²SCAN": 10.58, "HISS": 8.97, "r²SCAN": 6.61}, "level_above_valence_band_eV": {"HSE06": 5.67, "DD-r²SCAN": 7.74, "HISS": 6.59, "r²SCAN": 4.83}, "distance_between_the_minima_u½Å": {"HSE06": 8.5, "DD-r²SCAN": 8.88, "HISS": 8.73, "r²SCAN": 8.5}, "longest_move_of_an_atom_Å": {"HSE06": 1.31, "DD-r²SCAN": 1.34, "HISS": 1.33, "r²SCAN": 1.31}, "part_of_each_relaxation_energy_from_ions_beyond_the_cell_eV": 0.33, "states": [{"charge": -1, "net_spin_μB": 1, "structure_in_HSE06": "One C lies 0.34 Å from a 2-fold site of O, with 2 Si at 1.74 to 1.75 Å.", "relaxation_energy_eV": {"HSE06": 1.74, "DD-r²SCAN": 1.97, "HISS": 1.89, "r²SCAN": 1.59}, "phonon_energy_meV": {"HSE06": 77, "DD-r²SCAN": 78, "HISS": 78, "r²SCAN": 76}, "Huang_Rhys_factor": {"HSE06": 21.0, "DD-r²SCAN": 24.0, "HISS": 23.0, "r²SCAN": 19.0}}, {"charge": -2, "net_spin_μB": 0, "structure_in_HSE06": "One Si lies between the sites, with 3 O at 1.63 to 1.65 Å and 1 C at 1.78 Å. One C lies 0.45 Å from a 2-fold site of O, with 3 Si at 1.75 to 1.78 Å. A 4-fold site of Si is empty, 1.38 Å from the Si and 3.16 Å from the C. Those two atoms are 1.78 Å apart.", "relaxation_energy_eV": {"HSE06": 2.37, "DD-r²SCAN": 2.36, "HISS": 2.43, "r²SCAN": 2.3}, "phonon_energy_meV": {"HSE06": 63, "DD-r²SCAN": 64, "HISS": 64, "r²SCAN": 62}, "Huang_Rhys_factor": {"HSE06": 35.0, "DD-r²SCAN": 34.0, "HISS": 35.0, "r²SCAN": 34.0}}], "electron_capture": {"reaction": "C_O(-1) + e⁻ → C_O(-2)", "centre": "repulsive", "energy_released_eV": {"HSE06": 2.16, "DD-r²SCAN": 2.84, "HISS": 2.39, "r²SCAN": 1.78}, "barrier_on_the_curves_eV": {"HSE06": 0.03, "HISS": 0.0}, "Marcus's_barrier_eV": {"HSE06": 0.0, "DD-r²SCAN": 0.05, "HISS": 0.01, "r²SCAN": 0.0}, "emitted_light_eV": {"DD-r²SCAN": 0.48}, "absorbed_light_that_frees_the_carrier_eV": {"HSE06": 3.89, "DD-r²SCAN": 4.81, "HISS": 4.28, "r²SCAN": 3.37}, "doubts_on_the_cross_section": "The coupling along the line is very weak, as it is where symmetry forbids it, so other vibrations, or a band just past the edge, may carry the capture. A point charge overstates the repulsion of so heavy or weakly screened a carrier.", "direct_multiphonon_cross_section_at_300_K_cm²": {"HSE06": 1.3e-21, "DD-r²SCAN": 9.1e-23, "HISS": 1.2e-21, "r²SCAN": 2.4e-24}, "its_range_among_the_hybrids_in_decades": 1.2, "in_HSE06": {"coupling_eV_per_u½Å": 0.0005, "coupling_taken_at": "C_O(-2)", "Sommerfeld_factor_at_300_K": 3.5e-05, "coefficient_at_300_K_cm³_per_s": 2.1e-14, "cross_section_cm²": {"150 K": 6e-23, "450 K": 4.9e-21}, "its_activation_energy_near_300_K_eV": 0.1}}, "hole_capture": {"reaction": "C_O(-2) + h⁺ → C_O(-1)", "centre": "attractive", "energy_released_eV": {"HSE06": 5.67, "DD-r²SCAN": 7.74, "HISS": 6.59, "r²SCAN": 4.83}, "barrier_rests_on_an_extended_curve_in": "HISS", "barrier_on_the_curves_eV": {"HSE06": "not found, as too few points count", "DD-r²SCAN": "over 2.5", "HISS": "over 2.5", "r²SCAN": "over 2.5"}, "Marcus's_barrier_eV": {"HSE06": 1.59, "DD-r²SCAN": "over 2.5", "HISS": 2.27, "r²SCAN": 1.07}, "emitted_light_eV": {"HSE06": 3.93, "DD-r²SCAN": 5.77, "HISS": 4.7, "r²SCAN": 3.24}, "its_width_at_0_K_eV": {"HSE06": 0.54, "DD-r²SCAN": 0.55, "HISS": 0.55, "r²SCAN": 0.52}, "absorbed_light_that_frees_the_carrier_eV": {"DD-r²SCAN": 10.1}, "doubts_on_the_cross_section": "An attractive centre often captures much faster through its hydrogen-like states.", "direct_multiphonon_cross_section_at_300_K_cm²": {"DD-r²SCAN": "under 1e-24", "HISS": "under 1e-24", "r²SCAN": "under 1e-24"}, "in_HSE06": {"coupling_eV_per_u½Å": 0.0031, "coupling_taken_at": "C_O(-1)", "Sommerfeld_factor_at_300_K": 130.0}}, "agreement_between_methods": {"the_level_lies": {"in the gap's upper half": "HSE06, DD-r²SCAN, HISS and r²SCAN"}, "the_lower_barrier_on_the_curves_is": {"the electron's": "DD-r²SCAN, HISS and r²SCAN"}, "the_electron's_capture_is": {"not inverted": "HSE06, HISS and r²SCAN", "inverted": "DD-r²SCAN"}, "the_hole's_capture_is": {"inverted": "HSE06, DD-r²SCAN, HISS and r²SCAN"}, "range_of_λ_among_the_hybrids_as_percent_of_its_mean": 5}, "atoms_in_HSE06": {"orbital_that_takes_the_carrier": "By Löwdin's projections at x = 0.5 and one k-point, which can make like atoms differ, it has 74% on C1 (mostly p), 7% on Si2 (mostly p) and 6% on Si1 (mostly p), and 0% on the half of the atoms that is furthest from the defect.", "bonds_and_near_distances_that_change_most_Å_from_-1_to_-2": ["Si3–O2 1.632 → 3.207", "Si3–C1 3.224 → 1.783", "O2–Si4 1.599 → 1.529", "Si4–O4 1.617 → 1.672", "O3–Si4 1.615 → 1.669", "Si4–O5 1.612 → 1.655"], "columns": "atom | place at x = 0, in Å from the defect's middle | move to x = 1, in Å | moments at x = 0 and 1, in μB | Bader charges likewise", "nearest_atoms": ["C1 | 0.00 0.00 0.00 | 0.07 -0.04 0.12 | 0.65 0.00 | -2.15 -2.89", "Si1 | -1.64 0.39 0.46 | 0.05 0.00 0.04 | 0.11 0.00 | 3.22 3.23", "Si2 | 0.89 0.68 -1.34 | -0.01 -0.05 0.07 | 0.11 0.00 | 3.21 3.23", "Si3 | 1.81 -1.53 2.19 | -0.81 0.57 -0.85 | 0.00 0.00 | 3.35 3.23", "O1 | 0.90 -2.73 1.62 | -0.18 0.16 -0.21 | 0.00 0.00 | -1.68 -1.68", "O2 | 2.76 -2.17 3.35 | 0.12 0.19 0.37 | 0.00 0.00 | -1.68 -1.61", "Si4 | 3.25 -3.54 4.02 | 0.03 0.12 0.06 | 0.00 0.00 | 3.35 3.30", "O3 | 3.34 -4.69 2.89 | 0.00 0.13 -0.03 | 0.00 0.00 | -1.68 -1.68", "O4 | 2.24 -4.03 5.18 | 0.06 -0.12 0.03 | 0.00 0.00 | -1.68 -1.68", "O5 | 4.70 -3.30 4.68 | 0.10 -0.27 0.03 | 0.00 0.00 | -1.68 -1.69"]}, "curves_in_HSE06": {"columns": "x | Q in u½Å | the cell's energy in eV above its own minimum, of C_O(-1) | of C_O(-2). Brackets mark a point that the curve leaves out, as one charge's electrons are changing their state there or before it, and a dash one that wasn't obtained.", "points": ["-0.19 | -1.64 | 2.659 | 4.958", "-0.15 | -1.29 | 1.446 | 3.700", "-0.11 | -0.91 | 0.625 | 2.825", "-0.08 | -0.65 | 0.284 | 2.442", "0.00 | 0.00 | 0.000 | 2.042", "0.10 | 0.85 | 0.285 | 2.143", "0.20 | 1.70 | 0.840 | 2.470", "0.30 | 2.55 | 1.377 | 2.733", "0.40 | 3.40 | 1.739 | 2.782", "0.50 | 4.25 | 1.863 | 2.562", "0.60 | 5.10 | 1.763 | 2.097", "0.70 | 5.95 | 1.518 | 1.468", "0.80 | 6.80 | 1.258 | 0.798", "0.90 | 7.65 | 1.149 | 0.242", "1.00 | 8.50 | 1.404 | 0.000", "1.08 | 9.18 | 2.025 | 0.221", "1.13 | 9.60 | 2.654 | 0.633", "1.18 | 10.06 | (3.675) | 1.442", "1.23 | 10.49 | – | 2.653"]}, "host_crystal": {"primitive_cell_Å": ["4.9192 0.0000 0.0000", "-2.4596 4.2602 0.0000", "0.0000 0.0000 5.4160"], "supercell_matrix": [[-2, 1, 0], [-2, -3, 0], [2, 1, 2]], "nearest_image_Å": 13, "means_over_directions_in_r²SCAN": {"optical_permittivity": 2.4, "static_permittivity": 4.5, "mean_longitudinal_optical_phonon_meV": 124}, "masses_of_one_band_and_valley_in_HSE06": {"electron": {"density_of_states": 0.49, "harmonic_mean": 0.49}, "hole": {"density_of_states": 4.2, "harmonic_mean": 3.0}}}, "notes_on_the_results": {"notes_with_values_in_HSE06_unless_they_name_another_method": ["When the lowest C_O(-2) was given a hole, it relaxed to a state 0.54 eV above the lowest C_O(-1).", "In HSE06, DD-r²SCAN, HISS and r²SCAN a curve has a hump between the minima, so the straight line is a poor path, and its barriers, phonon energies and cross-sections may be far off.", "In r²SCAN the bound on the hole's barrier holds only on this straight line. Two parabolas with the mean relaxation energy would cross at under half that height, so a bent path may be far lower.", "A level that involves a strongly relaxed state can depend on the cell. "]}, "run_times": ["HSE06 relaxation and search for lower electronic states in our DFT code, 4 runs (144 atoms): 16 to 33 s each on one H200.", "HSE06 in our DFT code: both charges' relaxations, the points of both curves, and the searches for lower electronic states (144 atoms): 164 s on one H200.", "HSE06 relaxation of the perfect supercell, and band edges in the primitive cell, in our DFT code (144 atoms): 15 s on one H200.", "HSE06 electron–phonon couplings with the band edges in our DFT code (144 atoms): 268 s on one H100.", "DD-r²SCAN in our DFT code: both charges' relaxations, the points of both curves, and the searches for lower electronic states (144 atoms): 237 s on one H200.", "DD-r²SCAN relaxation of the perfect supercell, and band edges in the primitive cell, in our DFT code (144 atoms): 14 s on one H200.", "HISS in our DFT code: both charges' relaxations, the points of both curves, and the searches for lower electronic states (144 atoms): 259 s on one H200.", "HISS relaxation of the perfect supercell, and band edges in the primitive cell, in our DFT code (144 atoms): 24 s on one H200.", "r²SCAN in our DFT code: both charges' relaxations, the points of both curves, and the searches for lower electronic states (144 atoms): 512 s on 32 vCPUs (AMD EPYC).", "r²SCAN relaxation of the perfect supercell, and band edges in the primitive cell, in our DFT code (144 atoms): 10 s on 32 vCPUs (AMD EPYC)."]}